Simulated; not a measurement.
{"formula": "CuAg4Au4", "space_group": "I4/mmm", "property": "orbital make-up of the electronic states", "method": {"name": "r²SCAN, with Löwdin's projections of the states", "program": "our DFT code", "known_error": "In our tests on 61 crystals, our DFT code and VASP agreed within 0.05 eV on a centre and 1 point on a share nine times in ten, but another choice of orbitals often changes a share by 10 to 60% of itself, and typically moves a centre by 0.1 eV, or by 0.3 for an early metal's d and 0.7 for a metal's p."}, "notes": ["Our DFT code projects the states on free atoms' orbitals, made orthogonal by Löwdin's method, and our own script averages over energy, so counts and shares are approximate.", "A shell's centre is the mean energy of the middle 80% of its filled states, over all its element's atoms, and its marks are the means around their 10% and 90% points. Its count includes its share of the bonds, so a formally empty shell has one too.", "Energies are from the Fermi level, and states are counted down to −12 eV. A shell may have gaps between its marks, so its centre is a mean and needn't be a level. Weight in a distant band can pull a mark far out, and the centre too.", "Densities of states are of both spins, and are converged to about 5%, except beside narrow peaks and in dips. Those at the Fermi level are averaged over about 0.1 eV, so beside a steep edge they take in its tail.", "These states are calculated without spin–orbit coupling, which would split Au 5d."], "caution": "Some of these results are doubtful; see the notes after them.", "values": {"filled_shells": {"Cu 3d": {"electrons_per_atom": 9.8, "centre_eV": -2.32, "lower_mark_eV": -3.9, "upper_mark_eV": -1.9}, "Ag 4d": {"electrons_per_atom": 9.9, "centre_eV": -4.75, "lower_mark_eV": -6.3, "upper_mark_eV": -3.0}, "Au 5d": {"electrons_per_atom": 9.8, "centre_eV": -4.35, "lower_mark_eV": -6.3, "upper_mark_eV": -2.6}}, "states_at_the_fermi_level_per_eV_per_atom": 0.27, "mean_states_per_eV_per_atom_in_ranges_from_the_fermi_level": {"−1.5 to 0 eV": 0.26, "−0.3 to 0 eV": 0.27, "0 to 0.3 eV": 0.26, "0 to 1.5 eV": 0.25}, "shares_at_the_fermi_level_percent": {"Au 5d": 13, "Ag 4d": 8, "Cu 3d": 4, "the rest": 76}, "states_at_the_fermi_level_per_eV_per_atom_of_its_element": {"Cu 3d": 0.086, "Ag 4d": 0.049, "Au 5d": 0.078}}, "structure": {"cell": {"a": 8.571, "c": 4.112}, "sites": [["Cu", "2a", 0, 0, 0], ["Ag", "8h", 0.3371, 0.3371, 0], ["Au", "8i", 0.3265, 0, 0]], "relaxed_in": "r²SCAN", "starting_structure": "a calculated one from the Alexandria database"}, "ground_state": {"method": "r²SCAN", "program": "our DFT code", "energy_above_hull_meV_per_atom": 39, "magnetic_order": "none"}, "notes_on_the_results": {"notes": ["Within 1.5 eV of the Fermi level the density of states, per eV and atom and averaged over about 0.1 eV, is highest (0.28) at the lower end of that range. Within 1.5 eV of the Fermi level it is lowest (0.23) at −0.40 eV.", "The rest of the states lies in shells that aren't named, such as most elements' outer s, or in no orbital, as between the atoms. At the Fermi level it is so large that the named shells are a poor description. Most metals' empty p shells aren't projected on, so their neighbours' counts and shares take in part of that weight."]}, "run_times": {"this_property": ["Our DFT code, r²SCAN single point with density of states (9 atoms, 10×10×10 k-mesh, 18×18×18 k-mesh for the density of states): 26 s on 16 vCPUs (AMD EPYC)."]}}